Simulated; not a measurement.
{"property": "binding of a point defect to a dislocation", "host": "AlN", "host_structure": "wurtzite", "dislocation": "threading edge (a-type) dislocation", "burgers_vector": "1/3⟨11-20⟩, 3.11 Å long", "line": "[0001]", "glide_plane": "{1-100}", "form": "4 ring (rings as seen along the line)", "defect": "Fe in place of Al", "series": ["Substitutes for Al, and its vacancy, at the threading edge (a-type) dislocation (4 ring) in AlN, by defect", "Fe in place of Al at the dislocations of AlN, by dislocation"], "definition": "The defect's energy in the perfect crystal less that at its best place found at the core, each over the same cell without it, so that a positive value means attraction. The defect is defined by the atoms added and removed, and may take any shape. The main value has the Fermi level at the middle of each method's own gap, and on each side the charge that HSE06 makes stable there, among those found. The cores' own bands keep their filling.", "cell": "A periodic cell of 680 atoms, 10.0 Å long along the line, has two straight dislocations of opposite sign. Each lies 18 Å from the nearest other, and the cell was strained to cancel its mean stress, except along the line. One dislocation takes the defect.", "method": "Plane-wave PAW DFT in our DFT code, at 0 K, with no vibrations or spin–orbit coupling. Every run has a cutoff of 330 eV (the middle of its fade, and below the program's default for many elements) and Gaussian smearing of 0.01 eV. r²SCAN relaxed the structures, at its own lattice. The values in HSE06 and a dielectric-dependent r²SCAN hybrid (23.6% exact exchange, which is 1/ε∞ in r²SCAN) are single points on those. Each supercell's energy follows our DFT code's search for lower electronic states, magnetic ones included. The reference is a perfect supercell of 672 atoms with the same length along the line. Forces are under 0.02 eV/Å, at the k-point (¼, ¼, ¼). Charged cells have Kumagai and Oba's correction, with r²SCAN's static permittivity (a mean of 8.2), and the two cells are aligned by the potential at the atoms farthest from the cores. A charge counts only where our own test finds its carriers bound to the defect, and not spread through the cell or along a core. A carrier that only a hybrid's own relaxation would trap is missed.", "search": "At the core the learned potential PET-OMat made 63 relaxations, from unlike sites and from random leaps. At each charge of the main search another learned potential relaxed 42 starts. DFT relaxed 17 structures: the lowest of those and some sites picked for their strain or bonding, and at other charges its own lowest. The perfect crystal was searched likewise, with 5 in DFT.", "known_errors": "This kind of calculation missed its small check against measurements. In Si, r²SCAN binds neutral O 44% and neutral B 90% more strongly than measured, and neutral Au 53% more weakly, though measurements average over sites. A weaker check of sites, mostly against images of nitride alloys, passed with 9 of 10: in eight cases in GaN, AlN and diamond (four from one experiment) r²SCAN puts the solute on the observed side of the core, as its size alone would, and in GaN it picks the dislocation that gathers more Al, but not the one that gathers more Mg. Binding energies in other hosts, and the charge levels, are unchecked. In 15 repeats, a cell with 1.8 times the atoms changed r²SCAN's binding by 0.025 eV (3%) on average, and by up to 0.08 eV (20%) for a charged dopant in GaAs. In 5, a longer line changed it by 0.016 eV (1%) on average. In 29 random cases, two searches from different seeds, one twice as wide and neither with exchanges of atoms, gave main values within 0.05 eV in 25. For a vacancy and an interstitial in SiC they differed by 0.6 and 0.7 eV (19 and 66%). In 6 cases the energy at some charge differed by over 0.1 eV, so the other charges and the levels are less sure. On 67 bindings in 14 semiconductors, r²SCAN in VASP differed by 0.024 eV (2%) on average, and at most by 0.18 eV (43%), for Cu in InP. That leaves out five in which VASP ended in another spin state, and those in which it gave no value. In 58 tests of r²SCAN, PBEsol and RPBE on small cells, these settings gave forces within 0.5% of those at 600 eV with the default cores.", "doubts": ["Some of these results are doubtful; see the notes after them."], "charge": {"at_the_core": -1, "in_the_perfect_crystal": 0}, "binding_energy_eV": {"r²SCAN": 1.26, "HSE06": 1.09, "dielectric-dependent r²SCAN hybrid": 1.04}, "agreement": "All find attraction. They span 0.22 eV, or 19% of their mean size.", "by_charge": {"+2": {"r²SCAN at the core": "not calculated", "r²SCAN in the perfect crystal": "4 N at 1.83–1.85 Å, 3.0 μB, and metastable, as freeing carriers to a band gains 0.22 eV"}, "+1": {"r²SCAN at the core": "3 N at 1.76–1.89 Å, 4.0 μB", "r²SCAN in the perfect crystal": "4 N at 1.87–1.91 Å, 4.0 μB", "binding_eV": {"r²SCAN": 1.31, "HSE06": 1.29}}, "0": {"r²SCAN at the core": "3 N at 1.85–1.99 Å, 5.0 μB", "r²SCAN in the perfect crystal": "4 N at 1.96–1.97 Å, 5.0 μB", "binding_eV": {"r²SCAN": 0.79, "HSE06": 0.71}}, "−1": {"r²SCAN at the core": "3 N at 1.89–2.03 Å, 4.0 μB", "r²SCAN in the perfect crystal": "4 N at 2.01–2.06 Å, 4.0 μB", "binding_eV": {"r²SCAN": 1.9, "HSE06": 1.66}}, "−2": {"r²SCAN at the core": "3 N at 1.88–2.04 Å, 3.0 μB, but not stable while the clean core is neutral, so the core itself may hold these carriers", "r²SCAN in the perfect crystal": "4 N at 2.07–2.12 Å, 3.0 μB, and metastable, as freeing carriers to a band gains 0.08 eV"}}, "charge_levels": {"about": "Transitions between the charges that count, in eV above the perfect crystal's valence edge, so with no shallow, hydrogen-like ones. HSE06 has only the charges that r²SCAN makes stable in or near its gap, at the core or in the crystal. The core's are given only within the window in which the clean core stays neutral, as judged by the clean array's bands and by opening a bond to trap two carriers, with like trials of one. Here it's narrowed by a deeper trap, which separate runs found by relaxing a guest's charged form without the guest.", "r²SCAN": {"crystal's_gap": 4.91, "in_the_perfect_crystal": {"+1/0": 0.34, "0/−1": 3.1}, "window": [0.56, 3.09], "at_the_core": {"+1/0": 0.86, "0/−1": 1.98}, "binding_eV_with_the_Fermi_level_at_the_window's_ends": [1.09, 1.89]}, "HSE06": {"crystal's_gap": 5.59, "in_the_perfect_crystal": {"+1/0": 0.39, "0/−1": 3.36}, "window": [0.63, 3.72], "at_the_core": {"+1/0": 0.97, "0/−1": 2.41}, "binding_eV_with_the_Fermi_level_at_the_window's_ends": [1.05, 1.66]}}, "by_place": {"about": "r²SCAN's binding at each unlike place that it relaxed, with the charge 0 there and in the perfect crystal.", "columns": ["x from the core's middle (Å)", "y", "the clean site's volume (% over the crystal's)", "nearest atoms", "binding (eV)"], "rows": [[-2.1, 1.6, 12.4, "3 N at 1.85–1.99 Å", 0.79], [0.0, 0.3, 8.5, "5 N at 2.10–2.24 Å", 0.77], [-1.2, -1.2, -0.9, "4 N at 1.94–2.21 Å", 0.65], [1.3, -1.3, -0.8, "4 N at 1.90–2.31 Å", 0.6], [0.0, -2.5, -8.9, "4 N at 1.90–1.93 Å", 0.04], [13.2, -0.7, -1.1, "4 N at 1.95–1.96 Å", -0.02, "between the dislocations"]]}, "structures_in_r²SCAN": {"about": "Of the main states. Atoms are given in Å from the guest, with z along the line, and at the core y normal to {1-100}. The crystal's nearest neighbours are 1.89 Å apart. A Löwdin charge depends on its basis, and suits only a comparison of the two places.", "clean_core": {"period_ang": 4.98, "in_4.98_ang_of_line": {"rings_of_3_4_5_or_7_atoms": {"4": 2}, "atoms_without_their_four_usual_neighbours": {"Al bonded to 5 N": 1, "N bonded to 5 Al": 1}}, "shortest_and_longest_bonds_ang": {"Al–N": [1.82, 2.23]}, "least_and_greatest_bond_angle_deg": [71, 149]}, "at_the_core": {"ang_from_the_core's_middle": 2.8, "side": "away from the extra half-plane (stretched)", "clean_site's_Voronoi_volume_percent_over_the_crystal's": 12.4, "clean_site's_neighbours": {"N": 4}, "electron's_potential_energy_at_the_clean_site_over_the_far_atoms'_eV": -0.94, "nearest_atoms": "3 N at 1.89–2.03 Å", "ang_off_its_site": 0.52, "host_atoms_that_moved_over_0.3_bonds": 1, "Lowdin_charge_e": 1.24, "moment_added_to_the_cell_muB": 4.0, "guest's_Hirshfeld_moment_muB": 3.42, "charge_correction_eV": 0.06, "atoms": ["Fe 0.00 0.00 0.00", "N 0.17 -0.04 1.88", "N -1.59 -0.87 -0.73", "N 0.52 1.83 -0.71", "Al -1.12 2.66 -0.11", "Al -1.45 -0.81 2.37", "Al 0.48 1.69 2.36", "Al 1.19 -2.74 -0.11", "Al -3.02 0.16 -0.10", "Al -1.47 -0.81 -2.62", "Al 0.48 1.69 -2.59", "Al -1.79 -2.61 -0.10", "N 0.10 0.01 -3.23", "N 2.84 -1.47 -0.72", "Al 2.24 2.45 -0.11"]}, "in_the_perfect_crystal": {"nearest_atoms": "4 N at 1.96–1.97 Å", "ang_off_its_site": 0.01, "host_atoms_that_moved_over_0.3_bonds": 0, "Lowdin_charge_e": 1.58, "moment_added_to_the_cell_muB": 5.0, "guest's_Hirshfeld_moment_muB": 3.89, "relaxation_volume_from_the_cell's_pressure_ang3": 2.6, "atoms": ["Fe 0.00 0.00 0.00", "N 1.61 -0.93 -0.61", "N 0.00 1.86 -0.61", "N -1.61 -0.93 -0.61", "N 0.00 0.00 1.97", "N 0.00 0.00 -3.07", "Al 0.00 1.80 -2.50", "Al 1.56 -0.90 -2.50", "Al -1.56 -0.90 -2.50", "Al 0.00 1.81 2.50", "Al -1.56 -0.90 2.50", "Al 1.56 -0.90 2.50", "Al -1.56 2.70 0.01", "Al 1.56 2.70 0.01", "Al -3.12 0.00 0.01", "Al 3.12 0.00 0.01", "Al -1.56 -2.71 0.01", "Al 1.56 -2.71 0.01"]}}, "notes_on_the_results": {"doubts": ["At the main charge, a state 0.24 eV lower in r²SCAN was set aside, as the other dislocation's bonds had changed in it.", "With the guest replaced by Al again, the dislocation relaxed up to 0.23 eV below the clean cell in r²SCAN. In every method such a fall is taken off the binding of each state whose core has changed in that way, which for the main one is 0.23 eV in r²SCAN, 0.29 eV in HSE06 and 0.58 eV in the dielectric-dependent r²SCAN hybrid. A state that is only about halfway there is unsure by the whole fall, and a level includes any difference between its two charges' falls.", "Atoms over two bonds from the defect moved by up to 0.6 Å, so the core has shifted or been rebuilt, and the value holds for one defect in each 10 Å of line."]}, "run_times": ["r²SCAN relaxation of the host alone in the dipole's cell, with a search for lower electronic states, in our DFT code (680 atoms): 462 s on 16 vCPUs (AMD EPYC).", "a search of a defect's sites and shapes, with the learned potential PET-OMat, 2 runs (672 to 680 atoms): 149 to 166 s each on 16 vCPUs (AMD EPYC).", "r²SCAN relaxation of the defect in the dipole's cell, with a search for lower electronic states, in our DFT code, 17 runs (680 atoms): 996 to 2,524 s each on 16 vCPUs (AMD EPYC, Intel Xeon).", "relaxations with a learned potential, and not DFT, 9 runs (672 to 680 atoms): 5 to 15 s each on one shared H100.", "r²SCAN relaxation of the host after the guest has left, in the dipole's cell, with a search for lower electronic states, in our DFT code, 5 runs (680 atoms): 444 to 2,333 s each on 16 vCPUs (AMD EPYC, Intel Xeon).", "HSE06 single point of the defect in the dipole's cell, with a search for lower electronic states, in our DFT code, 4 runs (680 atoms): 87 to 122 s each on one H100.", "HSE06 single point of the host alone in the dipole's cell, with a search for lower electronic states, in our DFT code (680 atoms): 38 s on one H200.", "HSE06 single point of the host after the guest has left, in the dipole's cell, with a search for lower electronic states, in our DFT code (680 atoms): 40 s on one H100.", "r²SCAN relaxation of carriers that the clean core traps, in the dipole's cell, with a search for lower electronic states, in our DFT code, 4 runs (680 atoms): 784 to 5,592 s each on 16 vCPUs (AMD EPYC, Intel Xeon).", "HSE06 single point of carriers that the clean core traps, in the dipole's cell, with a search for lower electronic states, in our DFT code (680 atoms): 1,411 s on 32 vCPUs (Intel Xeon).", "HSE06 single point of the host after the guest has left, in the dipole's cell, with a search for lower electronic states, in our DFT code (680 atoms): 1,830 s on 32 vCPUs (Intel Xeon).", "dielectric-dependent r²SCAN hybrid single point of the defect in the dipole's cell, with a search for lower electronic states, in our DFT code (680 atoms): 186 s on one H100.", "dielectric-dependent r²SCAN hybrid single point of the host alone in the dipole's cell, with a search for lower electronic states, in our DFT code (680 atoms): 60 s on one H200.", "dielectric-dependent r²SCAN hybrid single point of the host after the guest has left, in the dipole's cell, with a search for lower electronic states, in our DFT code (680 atoms): 53 s on one H100.", "r²SCAN relaxation of the host alone in the perfect supercell, with a search for lower electronic states, in our DFT code (672 atoms): 371 s on 16 vCPUs (AMD EPYC).", "r²SCAN relaxation of the defect in the perfect supercell, with a search for lower electronic states, in our DFT code, 5 runs (672 atoms): 1,480 to 4,490 s each on 16 vCPUs (AMD EPYC, Intel Xeon).", "HSE06 single point of the defect in the perfect supercell, with a search for lower electronic states, in our DFT code, 5 runs (672 atoms): 82 to 222 s each on one H100.", "HSE06 single point of the host alone in the perfect supercell, with a search for lower electronic states, in our DFT code (672 atoms): 45 s on one H200.", "HSE06 single point of the defect in the perfect supercell, with a search for lower electronic states, in our DFT code, which lacked memory, which ended unfinished: 7,607 s on 32 vCPUs (Intel Xeon).", "dielectric-dependent r²SCAN hybrid single point of the defect in the perfect supercell, with a search for lower electronic states, in our DFT code (672 atoms): 115 s on one H100.", "dielectric-dependent r²SCAN hybrid single point of the host alone in the perfect supercell, with a search for lower electronic states, in our DFT code (672 atoms): 54 s on one H200."]}